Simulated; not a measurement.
{"property": "core-level binding energies and their shifts (XPS)", "surface": "Ir(111), with a quarter layer of O in fcc hollows (2×2)", "species": "GaEt3 (triethylgallium), adsorbed whole. Its Ga is bonded to 1 O of the surface; 3 of its H are each bonded to 1 Ir of the surface.", "structure_from": "r²SCAN+rVV10 in our DFT code relaxed it, after a search with a learned potential. It's the lowest structure found in which the adsorbate stays whole, but the search also met a lower product of a reaction. In that functional it lies at -1.89 eV from the clean slab and the free adsorbate.", "series": ["Core levels after adsorption of compounds of Ga on Ir(111), with a quarter layer of O in fcc hollows (2×2), changing the ligands", "Core levels after adsorption of GaEt3 on metals with adsorbed O, changing the metal, with its usual cover of O"], "slab": "The slab was cut from the bulk crystal, with 4 atomic layers. The lowest 2 are held at the bulk's places. Here its cell has 64 Ir, 4 O, Ga, 6 C and 15 H in all, on 1.02 nm², which makes 0.98 of the added species per nm².", "definition": "A binding energy is the energy that takes one electron out of that atom's core shell, with the other electrons relaxed and the nuclei held, as in the main line of an X-ray photoelectron spectrum (XPS). It counts from the Fermi level. For a shift from a gas, the clean face's work function is added. A shift is this line less the other, so that a positive one is a higher binding energy. Its initial-state part is the change in the depth of the shell's Kohn–Sham level without a hole, and its final-state part is the rest, which is negative where the hole is better screened. Satellites, multiplets and vibrations are left out.", "method": "Plane-wave PAW DFT in VASP 6.6.1, in r²SCAN, RPBE and PBEsol, all on that one structure, with a cutoff of 450 eV, real-space projectors, Gaussian smearing of 0.15 eV, a shifted 3×3 mesh, and the Coulomb kernel cut off across the vacuum. The PAW files are Ir, O, Ga_d, C and H. Each energy is the difference of two self-consistent total energies, with and without the hole (ΔSCF). The hole is spherical and has no spin, and the rest of the core is frozen. The runs have no spin. The electron goes to the Fermi level. Our own classical correction, for a charge and its mirror image with the calculated dipole, takes out the repulsion of the hole's periodic images. Charges are Bader's, from critic2, and count the hole's own. They're only a rough guide to a shift, since a hole makes its atom's basin swell, and the border between two atoms of one element moves easily. So a species' gain of Bader electrons overstates what the hole draws from the slab, most of all where its atom is bonded to the surface. A bond here is a distance within about 0.4 Å of the sum of two covalent radii.", "scale": "The calculation gives only differences, so each functional is made to match one measured line of each element, which no shift depends on: Ga 2p3/2 at 1116.4 eV from the Fermi level in gallium (as given by the X-Ray Data Booklet); C 1s at 290.84 eV in CH4 gas (as given by Wang and Chong, 2025); O 1s at 539.9 eV in H2O gas (as given by Ozaki et al., 2016); Ir 4f7/2 at 60.8 eV from the Fermi level in iridium (as given by the X-Ray Data Booklet).", "known_errors": "Our lab check was on faces of metals, clean and with atoms or small molecules. r²SCAN missed 19 measured shifts of the substrate's own top atoms by 0.07 eV on average, or 20% of their mean size (RPBE by 0.06 eV and PBEsol by 0.06 eV), and by 0.1 at most, and had the right sign in 15 of the 15 of 0.2 eV or more. It missed 34 binding energies by 0.20 eV on average, or 0.05% (RPBE by 0.26 eV and PBEsol by 0.27 eV), and by 0.7 at most. In a change of those from one species or surface to another it missed by 0.29 eV, or 23% of the changes' mean size. That met our own marks. It had no case like this one, with such a species on this sort of substrate, so these values' errors may be larger. The scale of Ga is set in a metallic crystal, and carries over to other materials less well. On such scales r²SCAN's binding energies of gases were off from measurements by -0.1 to +0.1 eV for Sn, -1.2 to -0.3 eV for Ti, -1.1 to -0.3 eV for Cr, +0.3 to +0.4 eV for Fe and +0.2 to +0.9 eV for Co (at most 0.3%), and no other element was tested. A distance between such a line and another element's has that error too, and shifts between like compounds should be surer. On the molecules by which we chose the PAW files, r²SCAN's shifts differed on average from those of all-electron PySCF, whose whole core relaxes, by 0.04 eV for Ga (2%; 4 molecules; 0.29 eV in the final-state part alone), 0.05 eV for C (1%; 10 molecules; 0.03 eV in the final-state part alone) and 0.03 eV for O (2%; 8 molecules; 0.05 eV in the final-state part alone). No all-electron calculation has tested the frozen core of Ir. In tests on Al, Cu or Ru, a line moved by 0.02 eV on average and 0.07 at most with the holes twice as far apart, at the same coverage (6 holes, in PBEsol); by 0.01 eV on average and 0.02 at most with a finer k-mesh (6 holes, in PBEsol); by 0.04 eV on average and 0.14 at most with a cutoff of 600 eV and exact projectors (6 holes, in r²SCAN). At the top of a tall species the holes' distance moved one by 0.11 eV. No thicker slab of a metal was tested. No shift of a surface species from a free molecule was checked against measurements, and such a one also has the error of the face's vacuum level. The lines are for this coverage, and include the field of the species in the other cells. In three PBEsol tests outside metals, a quarter of the coverage moved a line by 0.14 to 0.37 eV, or 14 to 27% of the species' change to the vacuum level. A line also depends on its structure: bonds 0.02 Å shorter moved one molecule's Hf 4f by 0.22 eV.", "substrate": {"about": "Its own lines are of a hole in a supercell of 64 atoms of the bulk crystal, at the slab's calculated lattice. The scales' crystals have lattices of their own, so even a pure metal's line can differ a little from the one that sets its scale.", "binding_energy_eV": {"Ir 4f7/2": {"r²SCAN": 60.81, "RPBE": 60.81, "PBEsol": 60.81}}, "clean_face's_work_function_eV": {"r²SCAN": 5.71, "RPBE": 5.47, "PBEsol": 5.73}, "work_function_with_the_species_in_r²SCAN_eV": 4.89}, "lines": [{"line": "Ga 2p3/2", "atom": "Ga1", "which_is": "Ga in GaEt3, bonded to 3 C, and to O of the surface", "atoms_like_it_with_itself": 1, "bond_lengths_ang": {"C": [2.0, 2.0, 2.0], "surface O": [2.05]}, "height_over_the_clean_face's_outermost_heavy_atom_ang": 2.1, "binding_energy_eV": {"r²SCAN": 1115.53, "RPBE": 1115.54, "PBEsol": 1115.48}, "shifts": [{"from": "free GaEt3's Ga bonded to 3 C", "eV": {"r²SCAN": -1.52, "RPBE": -1.6, "PBEsol": -1.45}, "initial-state_part_in_r²SCAN_eV": 0.43, "final-state_part_in_r²SCAN_eV": -1.95}], "in_r²SCAN": {"bader_charge_without_and_with_the_hole_e": [1.32, 1.58], "species'_gain_of_bader_electrons_with_the_hole": 0.46, "correction_for_the_hole's_images_already_included_eV": -0.07}}, {"line": "C 1s", "atom": "C2", "which_is": "C in GaEt3, bonded to 2 H, C and Ga", "atoms_like_it_with_itself": 3, "bond_lengths_ang": {"H": [1.1, 1.1], "C": [1.51], "Ga": [2.0]}, "height_over_the_clean_face's_outermost_heavy_atom_ang": 2.4, "binding_energy_eV": {"r²SCAN": 282.78, "RPBE": 282.89, "PBEsol": 282.93}, "shifts": [{"from": "free GaEt3's C bonded to 2 H, C and Ga", "eV": {"r²SCAN": -0.99, "RPBE": -1.09, "PBEsol": -0.95}, "initial-state_part_in_r²SCAN_eV": 0.87, "final-state_part_in_r²SCAN_eV": -1.86}], "in_r²SCAN": {"bader_charge_without_and_with_the_hole_e": [-0.35, -1.16], "species'_gain_of_bader_electrons_with_the_hole": 0.42, "correction_for_the_hole's_images_already_included_eV": -0.11}}, {"line": "C 1s", "atom": "C3", "which_is": "C in GaEt3, bonded to 3 H and C", "atoms_like_it_with_itself": 3, "bond_lengths_ang": {"H": [1.09, 1.09, 1.14], "C": [1.51]}, "height_over_the_clean_face's_outermost_heavy_atom_ang": 1.8, "binding_energy_eV": {"r²SCAN": 283.35, "RPBE": 283.41, "PBEsol": 283.38}, "shifts": [{"from": "free GaEt3's C bonded to 3 H and C", "eV": {"r²SCAN": -1.26, "RPBE": -1.39, "PBEsol": -1.23}, "initial-state_part_in_r²SCAN_eV": 1.51, "final-state_part_in_r²SCAN_eV": -2.77}], "in_r²SCAN": {"bader_charge_without_and_with_the_hole_e": [-0.04, -1.09], "species'_gain_of_bader_electrons_with_the_hole": 0.45, "correction_for_the_hole's_images_already_included_eV": -0.04}}, {"line": "O 1s", "atom": "O4", "which_is": "surface O bonded to 3 Ir, and to Ga of the species", "atoms_like_it_with_itself": 1, "bond_lengths_ang": {"Ir": [2.07, 2.07, 2.07], "species Ga": [2.05]}, "height_over_the_clean_face's_outermost_heavy_atom_ang": 0.0, "binding_energy_eV": {"r²SCAN": 530.5, "RPBE": 530.61, "PBEsol": 530.86}, "in_r²SCAN": {"bader_charge_without_and_with_the_hole_e": [-0.95, -0.71], "correction_for_the_hole's_images_already_included_eV": 0.0}}, {"line": "Ir 4f7/2", "atom": "Ir5", "which_is": "surface Ir bonded to H and 9 Ir", "atoms_like_it_with_itself": 3, "bond_lengths_ang": {"H": [2.0], "Ir": "2.70 to 2.72"}, "height_over_the_clean_face's_outermost_heavy_atom_ang": -1.2, "binding_energy_eV": {"r²SCAN": 60.21, "RPBE": 60.22, "PBEsol": 60.24}, "shifts": [{"from": "the substrate's own line", "eV": {"r²SCAN": -0.6, "RPBE": -0.59, "PBEsol": -0.57}, "initial-state_part_in_r²SCAN_eV": -0.59, "final-state_part_in_r²SCAN_eV": -0.01}], "in_r²SCAN": {"bader_charge_without_and_with_the_hole_e": [-0.03, -0.18], "correction_for_the_hole's_images_already_included_eV": 0.0}}], "agreement_of_the_functionals": {"shifts_whose_sign_they_agree_on": 4, "shifts_whose_sign_they_disagree_on": 0, "their_mean_span": "0.12 eV, or 11% of the shifts' mean size"}, "clean_face's_top_atoms'_binding_energies_in_r²SCAN_eV": ["O bonded to 3 Ir, 0.0 Å deep: 530.22", "Ir bonded to O and 9 Ir, 1.2 Å deep: 60.71", "Ir bonded to 9 Ir, 1.3 Å deep: 60.08", "Ir bonded to 12 Ir, 3.4 Å deep: 60.88"], "structure": {"about": "In Å, with z along the outward normal. The atoms with lines are numbered, and the rest of the species and the slab's nearest atoms follow.", "cell_ang": [[10.844, 0.0, 0.0], [-5.422, 9.391, 0.0], [0.0, 0.0, 22.0]], "atoms": ["Ga1 0.00 0.00 0.00", "C2 -1.08 -1.66 0.28", "C3 -2.50 -1.63 -0.24", "O4 0.00 0.00 -2.05", "Ir5 -2.71 -1.56 -3.32", "C 2.67 -1.35 -0.24", "C 1.98 -0.10 0.28", "H 3.76 -1.30 -0.20", "H 2.32 -2.27 0.23", "H 2.42 -1.51 -1.34", "H 2.44 0.79 -0.15", "H 2.14 -0.04 1.36", "H -2.52 -1.33 -1.34", "H -3.02 -2.59 -0.20", "H -3.12 -0.87 0.23", "H -1.10 -1.83 1.36", "H -0.54 -2.51 -0.15", "C -0.17 2.98 -0.24", "C -0.90 1.76 0.28", "H 0.81 3.14 0.23", "H 0.09 2.85 -1.34", "H -0.74 3.91 -0.19", "H -1.91 1.72 -0.15", "H -1.03 1.87 1.37", "Ir 0.00 3.12 -3.32", "Ir 2.70 -1.56 -3.32", "Ir -1.43 0.82 -3.31", "Ir -0.01 -1.64 -3.31", "Ir 1.42 0.82 -3.31", "Ir -2.71 -3.13 -5.52", "Ir -4.06 -0.79 -5.52", "Ir -1.36 -0.79 -5.53", "Ir -4.13 -3.88 -3.28", "Ir -5.43 -1.63 -3.28", "Ir -4.02 0.82 -3.28", "Ir -1.31 -3.89 -3.28", "O 5.42 0.00 -2.06", "O -2.72 -4.69 -2.06", "O -2.71 4.70 -2.06", "Ir 2.72 3.07 -3.28", "Ir 1.29 -3.89 -3.28", "Ir 4.02 0.82 -3.28", "Ir -2.72 3.07 -3.28", "Ir -6.73 -3.88 -3.28"]}, "run_times": ["the ground state of a slab in VASP, in PBEsol and then RPBE and then r²SCAN (90 atoms): 2,044 s on 16 vCPUs (Intel Xeon).", "a core hole of a slab in VASP, in PBEsol and then RPBE and then r²SCAN, 5 runs (90 atoms): 1,511 to 3,660 s each on 16 vCPUs (AMD EPYC, Intel Xeon)."]}